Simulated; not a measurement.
{"formula": "RbAc2NpO6(O2)", "space_group": "P2/m", "property": "refractive index and optical absorption", "method": {"name": "r²SCAN by independent particles, moved to HSE06's gap, without excitons, local fields, phonons or spin–orbit coupling", "program": "dft", "known_error": "In our tests on 54 crystals with direct gaps over 1.2 eV, it missed the refractive index measured below the gap by 3% on average, while Abbe numbers were about a quarter too high, and absorption near the edge was often only half the measured."}, "notes": ["The onsets share the error of HSE06's gap. In our three tests on gaps that end in an empty f level, HSE06 without spin–orbit coupling lay 0 to 1.1 eV above the measured optical gap.", "Coordinates of k are in the reciprocal axes of the conventional cell.", "The remaining notes are on the crystal's structure and ground state.", "Where empty 5f levels set the gap, that in r²SCAN can be far narrower than a hybrid functional's, and we haven't tested it against measurement."], "caution": "Some of these results are doubtful; see the notes after them.", "structure": {"cell": {"a": 4.262, "b": 8.734, "c": 5.53, "beta": 97.37}, "sites": [["Rb", "1a", 0, 0, 0], ["Ac", "2l", 0.5, 0.2779, 0.5], ["Np", "1b", 0, 0.5, 0], ["O", "2m", 0.4308, 0, 0.6185], ["O", "2n", 0.424, 0.5, 0.2168], ["O", "4o", 0.0509, 0.3199, 0.7716]], "relaxed_in": "r²SCAN", "starting_structure": "a calculated one from the Alexandria database"}, "values": {"refractive_index_at_long_wavelengths": 2.05, "electronic_permittivity": 4.2, "refractive_index_at_589_nm": 2.15, "refractive_index_at_589_nm_by_polarisation": {"at 19° from a": 2.13, "along b": 2.14, "at 27° from c": 2.17}, "birefringence_at_long_wavelengths": 0.062, "birefringence_at_589_nm": 0.035, "abbe_number": null, "onset_of_direct_absorption_at_1_per_μm_eV": 3.01, "onset_above_band_gap_eV": 0.78, "onset_of_direct_absorption_at_10_per_μm_eV": 3.31, "direct_absorption_at_589_nm_per_μm": 0, "efficiency_of_an_ideal_solar_cell_0.5_μm_thick_by_direct_absorption_percent": 4.0}, "ground_state": {"method": "r²SCAN", "program": "dft", "energy_above_hull_meV_per_atom": 81, "magnetic_order": "none"}, "notes_on_the_results": {"notes": ["Every transition is moved up by 1.54 eV, which makes the least direct gap 2.22 eV, as in HSE06. That is also its band gap.", "The transition across r²SCAN's least direct gap, at the zone-boundary point k = (0.5, 0, 0), is forbidden or nearly so: its Kane energy 2|p|²/m is under 0.01 eV. No transition at that point up to 3.0 eV higher has a mean Kane energy of 1 eV.", "Direct absorption that is under 1 per μm, but can still matter in a thick piece, begins at the least direct gap of 2.22 eV.", "Some polarisation reaches 1 per μm at 2.98 eV, and at 3.26 eV all of them do, a spread of 0.28 eV. The first polarisation lies along a and the last nearly perpendicular to the ab plane, 84° apart.", "Up to 9 eV, the mean ε₂, smoothed by 0.1 eV, has 5 peaks, of which the lowest in energy and the most prominent are 2.1 at 3.4 eV, 3.5 at 4.3 eV, 3.5 at 7.1 eV and 2.9 at 8.7 eV.", "The mean index rises by 0.0926 from 656 to 486 nm, for an Abbe number of 12.4, which doesn't count, since the crystal absorbs at or near those wavelengths.", "Sunlight (AM1.5G) offers 10.2 mA/cm² above the band gap of 2.22 eV, of which a film 500 nm thick on a mirror, with no reflection at its front, absorbs 2.3. With only the radiative loss of a perfect absorber with that gap, a film's efficiency would be 4.0%. That is as uncertain as the absorption near the edge.", "The shift exceeds the gap that it corrects, so the strength of the absorption near the edge is uncertain. With an empty 5f shell, the real absorption can begin far under HSE06's gap. UO₃'s begins about 1 eV under it (Wei et al., Chem. Sci. 16, 6744, 2025), and uranyl salts absorb from 2.5 eV (Skrodzki et al., Sci. Rep. 8, 11629, 2018), though our HSE06 gives UO₂F₂ a gap of 5.0 eV. If p, d or f levels of Np form a band edge, spin–orbit coupling mixes them, which can brighten a weak or forbidden transition, though not one that parity forbids, and can shrink the spread between polarisations. r²SCAN misplaces the f levels of Np, so the transitions from or to them are unreliable.", "Spin–orbit coupling, which is left out, narrows the least direct gap by 0.15 eV, and may move the onsets by as much. The absorption at 589 nm could then be much stronger."]}, "run_times": {"this_property": ["HSE06 single point with band energies (12 atoms, 84 k-points, bands at 7 k-points): 13 min on 16 vCPUs (Intel Xeon).", "r²SCAN single point with independent-particle optics, 2 runs (12 atoms, 168 k-points): 81 s (1 k-point for the optics, 53 empty bands) and 18 min (78 empty bands, k·p interpolation between the k-points) on 4 vCPUs (Intel Xeon).", "Together these used 4.7 vCPU-hours."]}}